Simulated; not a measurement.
{"formula": "C7H7N3OS", "space_group": "P-1", "property": "effective masses", "method": {"name": "r²SCAN+rVV10 without spin–orbit coupling or phonons, as the bare bands' conductivity masses, averaged over each edge's carriers at 300 K", "program": "The DFT code and BoltzTraP2 26.3.1"}, "notes": ["A carrier's mass is the harmonic mean over directions.", "The distance to the next band is the least at one k-point, among the states within 0.1 eV of the edge.", "Values are capped at 50 mₑ. A heavier mass is only rough, and the interpolation's noise can make it far too light.", "Coordinates of k are in the reciprocal axes of the conventional cell.", "The remaining notes are on the crystal's structure and ground state.", "In a crystal of molecules, the gap in r²SCAN+rVV10 was typically 35 to 45% narrower than by G₀W₀ in our tests."], "structure": {"cell": {"a": 6.873, "b": 6.963, "c": 8.825, "alpha": 69.73, "beta": 74.73, "gamma": 86.01}, "sites": [["C", "2i", 0.0652, 0.3581, 0.2774], ["C", "2i", 0.0683, 0.765, 0.4169], ["C", "2i", 0.0865, 0.253, 0.441], ["C", "2i", 0.1576, 0.0627, 0.7101], ["C", "2i", 0.2333, 0.3764, 0.1267], ["C", "2i", 0.2558, 0.6669, 0.4378], ["C", "2i", 0.2553, 0.9453, 0.8444], ["H", "2i", 0.1445, 0.897, 0.965], ["H", "2i", 0.1827, 0.4474, 0.0132], ["H", "2i", 0.2911, 0.2251, 0.1294], ["H", "2i", 0.3279, 0.8103, 0.8205], ["H", "2i", 0.3562, 0.4692, 0.1255], ["H", "2i", 0.3827, 0.4918, 0.628], ["H", "2i", 0.372, 0.0408, 0.8491], ["O", "2i", 0.4068, 0.6617, 0.3249], ["N", "2i", 0.0269, 0.8729, 0.2677], ["N", "2i", 0.1064, 0.5559, 0.7412], ["N", "2i", 0.2549, 0.5707, 0.6033], ["S", "2i", 0.2943, 0.1323, 0.4992]], "relaxed_in": "r²SCAN+rVV10", "starting_structure": "a measured one from the Crystallography Open Database"}, "values": {"electron_mass_mₑ": 4.0, "electron_masses_by_direction_mₑ": {"at 5° from a": 1.4, "along b": 21, "normal to the ab plane": "over 50"}, "electron_density_of_states_mass_mₑ": 8.9, "effective_density_of_conduction_states_at_300_K_per_cm3": 6.6e+20, "conduction_bottom_at": "near k = (0.05, 0.2, −0.15)", "distance_to_the_next_conduction_band_eV": 0.17, "hole_mass_mₑ": 4.9, "hole_masses_by_direction_mₑ": {"at 10° from b": 2.0, "at 6° from a": 8.8, "normal to the ab plane": "over 50"}, "hole_density_of_states_mass_mₑ": 6.4, "effective_density_of_valence_states_at_300_K_per_cm3": 4.1e+20, "valence_top_at": "Γ", "distance_to_the_next_valence_band_eV": 0.12}, "ground_state": {"method": "r²SCAN+rVV10", "program": "dft", "energy_above_hull_meV_per_atom": 211, "magnetic_order": "none"}, "notes_on_the_results": {"notes": ["The conduction band comes within 0.02 eV of its bottom at Γ too.", "Electrons, whose edge lies at a point near k = (0.05, 0.2, −0.15): 1.44 mₑ at 5° from a, 21.1 along b and 120 normal to the ab plane, with a harmonic mean of 4.01. Their band comes within 0.02 eV of that edge at Γ, where the gap counts as direct. Their density-of-states mass, with all bands and valleys, is 8.89 mₑ. At the edge's own wavevector, the next band lies 0.35 eV higher. Among the states within 0.1 eV of the edge, that vertical distance falls to about 0.17 eV.", "Holes, whose edge lies at Γ: 2.04 mₑ at 10° from b, 8.76 at 6° from a and 260 normal to the ab plane, with a harmonic mean of 4.93. Their density-of-states mass, with all bands and valleys, is 6.42 mₑ. At the edge's own wavevector, the next band lies 0.40 eV lower. Among the states within 0.1 eV of the edge, that vertical distance falls to about 0.12 eV."], "on_the_method": {"known_error": "We have no test on crystals of molecules or on bands as narrow as its electrons' and holes', whose masses depend strongly on the functional, and whose real carriers often hop as small polarons."}}, "run_times": {"this_property": ["r²SCAN+rVV10 single point with band energies, 6 runs (38 atoms, 36 k-points): from 6 s (bands at 1 k-point) to 26 s (bands at 271 k-points) on 16 vCPUs (AMD EPYC), summing to 99 s.", "BoltzTraP2, band interpolation and Boltzmann transport (38 atoms, 5 bands, 584 irreducible k-points): 6 s on 4 vCPUs (Intel Xeon).", "Together these used 27 vCPU-minutes."]}}